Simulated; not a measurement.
{"formula": "Ba3BiN", "space_group": "P6_3/mmc", "property": "large polarons", "method": {"name": "r²SCAN+rVV10, by Fröhlich's model and Feynman's solution of it, from the band masses, the Born charges and the vibrations at Γ, with the response to a field in r²SCAN", "program": "dft", "known_error": "In our tests on six simple semiconductors and halides, the electrons' coupling lay within 20% of the value that follows from measurements in five (listed by Devreese, arXiv:cond-mat/0004497) and was half of it in CuCl (whose measured phonon we took from memory), and holes, edges of d or f bands and compounds of Pb, Bi or Po weren't tested."}, "notes": ["Spin–orbit coupling is left out. Where the edge is made of the p, d or f levels of Bi, it can change a mass severalfold, and the other values change with the mass.", "Masses are in electron masses, at the polar phonons' energy from each band edge, and α is the Fröhlich coupling. The model leaves out short-range forces, which can trap a carrier whatever its α.", "The remaining notes are on the crystal's structure and ground state.", "Without spin–orbit coupling, the gap in r²SCAN+rVV10 of a compound of Pb, Bi or Po can be far wider than the real one, as it is in PbTe and Bi₂Te₃.", "With spin–orbit coupling a gap in r²SCAN+rVV10 is usually too narrow, so it needn't be nearer the real one than the gap without."], "caution": "Some of these results are doubtful; see the notes after them.", "values": {"electron_frohlich_coupling": 1.17, "electron_polaron_binding_meV": 29, "electron_polaron_mass_m_e": 0.48, "hole_frohlich_coupling": 0.913, "hole_polaron_binding_meV": 22, "hole_polaron_mass_m_e": 0.29, "mean_longitudinal_polar_phonon_meV": 24}, "structure": {"cell": {"a": 7.616, "c": 6.668}, "sites": [["Ba", "6h", 0.8413, 0.6826, 0.25], ["Bi", "2c", "1/3", "2/3", 0.25], ["N", "2a", 0, 0, 0]], "relaxed_in": "r²SCAN+rVV10", "starting_structure": "a calculated one from the Materials Project"}, "ground_state": {"method": "r²SCAN+rVV10", "program": "dft", "energy_above_hull_meV_per_atom": 0, "magnetic_order": "none"}, "notes_on_the_results": {"notes": ["ε∞ is 9.73 and ε₀ is 32.0, and 1/ε∞ − 1/ε₀, as a mean over directions, is 0.0703. The longitudinal polar modes that screen most lie between 9 and 48 meV. One mean stands for them only roughly.", "Electrons, at Γ: the conductivity mass is 0.38, and α uses ⟨√m⟩² = 0.42, over 2 bands. Summed over the polar modes, α is 1.17, and with a mean phonon of 25 meV the length √(ħ/2mω) is 19.2 Å. The polaron is bound by 29.2 meV, and its mass is 0.48. With the band's anisotropy, the coupling is taken to add to the polaron's mass as α = 1.32 would in a round band. By direction and band, the masses run from about 0.22 to 1.2 or more, so one mass stands for them only roughly.", "Holes, at Γ: the conductivity mass is 0.24, and α uses ⟨√m⟩² = 0.27. Summed over the polar modes, α is 0.91, and with a mean phonon of 24 meV the length √(ħ/2mω) is 24.6 Å. The polaron is bound by 21.8 meV, and its mass is 0.29. With the band's anisotropy, the coupling is taken to add to the polaron's mass as α = 1.04 would in a round band.", "With so narrow a calculated gap, ε∞ and a light band's mass can be far off, and the polarons' values with them.", "The remaining notes are on the crystal's structure and ground state.", "Learned potentials relaxed some other structures of this formula and put them higher, and DFT didn't calculate them, so one may still be lower."]}, "run_times": {"this_property": ["r²SCAN+rVV10 finite-difference Γ-point phonons with their ground state (10 atoms, 80 k-points): 38 s on 16 vCPUs (AMD EPYC).", "r²SCAN DFPT permittivity and Born charges with their ground state (10 atoms, 80 k-points, 252-point k-mesh for the density and further k-points of its own for the field's response): 51 s on 16 vCPUs (AMD EPYC).", "r²SCAN+rVV10 single point with band energies, 2 runs (10 atoms, 36 k-points): 9 s (bands at 4 k-points) and 17 s (bands at 42 k-points) on 4 vCPUs (AMD EPYC).", "Together these used 25 vCPU-minutes."]}}